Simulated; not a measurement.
{"material": "amorphous Sn₆₈Zn₂₃Hf₉ oxide", "nominal_atomic_percent": {"Hf": 3.25, "O": 63.9, "Sn": 24.55, "Zn": 8.3}, "how_its_cells_were_made": "The learned potential PET-MAD-S 1.6 cooled 6 melts of about 100 atoms (starting temperature 3300 to 3800 K) at 73 to 250 K/ps, with its pressure corrected to DFT's, to 45% of their starting temperature, and then to 300 K in a few ps. VASP, in r²SCAN+rVV10 without spin, then relaxed each glass's atoms and volume at 0 K. Springs kept the hot anions from pairing. So fast a quench leaves more disorder than a real glass has, and the composition may really crystallise or unmix.", "cell": "Number 3 of 6. One cell's values scatter about the glass's.", "atoms_in_the_cell": {"Hf": 4, "O": 64, "Sn": 24, "Zn": 8}, "structure": {"method": "A learned potential's quench, last relaxed in r²SCAN+rVV10 by our DFT code.", "cubic_cell_side_angstrom": 10.792, "positions_angstrom": {"Hf": [[6.88, 4.51, 6.14], [0.91, 7.69, 4.07], [2.5, 9.51, 8.4], [2.65, 0.11, 3.53]], "O": [[5.31, 3.07, 6.17], [4.08, 8.53, 1.1], [4.23, 10.23, 9.38], [0.19, 5.83, 3.54], [9.44, 1.42, 5.78], [6.57, 8.95, 3.36], [9.76, 2.26, 2.96], [3.91, 4.33, 2.33], [8.3, 2.67, 0.52], [10.34, 9.24, 9.97], [3.13, 1.7, 10.68], [10.04, 7.58, 5.26], [8.76, 4.6, 9.61], [3.69, 1.96, 7.81], [3.42, 1.8, 4.69], [5.68, 6.66, 1.96], [5.63, 5.07, 4.57], [9.26, 7.1, 8.38], [8.37, 3.89, 4.67], [3.53, 7.78, 7.81], [4.06, 0.85, 2.23], [4.61, 10.39, 4.49], [1.78, 7.4, 2.2], [6.29, 0.33, 6.97], [8.06, 3.3, 7.29], [10.43, 6.98, 0.25], [8.18, 6.87, 3.2], [5.97, 2.15, 3.75], [2.0, 6.87, 5.6], [3.35, 4.06, 9.62], [3.54, 5.17, 7.41], [3.45, 10.12, 6.7], [2.46, 5.64, 0.59], [2.24, 9.17, 4.43], [7.68, 6.29, 5.67], [6.81, 8.6, 9.39], [0.96, 3.28, 10.36], [1.27, 0.4, 8.86], [9.12, 10.0, 7.62], [7.05, 4.32, 2.24], [9.96, 4.51, 1.39], [10.49, 4.82, 6.07], [2.0, 10.22, 1.48], [8.89, 9.95, 4.62], [7.71, 0.65, 2.59], [4.09, 7.26, 3.91], [8.17, 9.08, 0.98], [1.03, 8.95, 7.19], [2.09, 8.21, 10.0], [6.13, 5.25, 7.82], [10.14, 0.72, 0.4], [2.49, 4.23, 4.79], [5.87, 10.35, 0.87], [5.55, 7.77, 6.0], [10.56, 8.85, 2.61], [7.51, 6.63, 0.13], [1.19, 5.85, 8.38], [7.87, 0.61, 9.51], [1.05, 1.02, 4.14], [6.01, 2.84, 9.44], [1.46, 2.91, 2.08], [1.2, 3.12, 7.26], [4.82, 6.68, 9.89], [9.89, 2.17, 8.65]], "Sn": [[9.99, 2.97, 6.76], [10.48, 2.56, 1.06], [7.81, 2.7, 3.08], [7.95, 2.71, 9.26], [4.56, 0.95, 6.19], [9.28, 5.72, 4.55], [2.04, 2.27, 8.95], [5.88, 7.98, 0.36], [0.84, 8.68, 0.77], [3.62, 8.24, 5.72], [8.76, 7.97, 10.14], [1.76, 5.05, 6.5], [5.82, 0.07, 2.95], [3.67, 6.65, 2.01], [10.03, 8.34, 7.07], [3.82, 10.62, 0.49], [6.16, 7.02, 4.09], [10.0, 0.25, 9.2], [4.77, 3.72, 8.18], [4.39, 3.54, 4.18], [2.84, 3.55, 0.77], [8.11, 4.84, 0.72], [8.56, 8.87, 2.97], [2.94, 6.31, 9.29]], "Zn": [[0.57, 5.77, 1.57], [5.59, 7.14, 7.97], [8.03, 0.1, 6.18], [7.94, 0.33, 0.66], [1.39, 2.9, 4.0], [6.2, 10.45, 8.83], [10.01, 0.62, 4.09], [10.37, 5.58, 9.31]]}}, "density": {"method": "The volume that VASP's r²SCAN+rVV10 gave after the learned potential's quench.", "known_error": "It was 4% from the measured density (root mean square) in 45 oxide glasses and dense films.", "g_per_cm3": 6.75}, "thermal_conductivity": {"method": "Calculated by the harmonic theory of Allen and Feldman, in r²SCAN+rVV10 without spin, by our plane-wave PAW DFT code. That relaxed the cell's atoms again at its volume, to 0.003 eV/Å, and found its force constants by perturbation theory, at 500 eV and Γ. They were interpolated to 4×4×4 wavevectors, with the long-ranged forces of the Born charges. A mode's diffusivity sums its couplings to the others by the heat flux, and we gave that sum's delta function a Gaussian's standard deviation of 1.1 meV, which is four spacings of the lower half of the modes. The modes have Bose–Einstein statistics, and the structure is frozen at every temperature. Anharmonicity, the long free paths of sound waves, any electrons' heat and a film's interfaces are left out.", "known_error": "It usually reads low, and it failed its check on films. For about 55 bulk oxide glasses at room temperature, it gave a median 0.8 of the measured value, and 0.65 to 1.1 for eight in ten. About a quarter of those were measured as diffusivities, which we multiplied by our own heat capacities. For 19 oxide and nitride films the median was 0.8 too, but that range was 0.5 to 1.6, and it predicted the changes between one laboratory's films no better than assuming none. In–Zn and In–Ga–Zn oxides read 0.45 to 0.75, and no oxide of Hf or Zr could be checked. Other temperatures are nearly unchecked, and the cold values can be much lower still, as Si₃N₄'s was at 100 K.", "at_300_k_w_per_m_k": 0.81, "along_x_y_and_z_at_300_k_w_per_m_k": [0.859, 0.77, 0.799], "by_temperature_w_per_m_k": {"100 K": 0.427, "150 K": 0.575, "200 K": 0.681, "250 K": 0.756, "300 K": 0.81, "400 K": 0.875, "500 K": 0.911, "600 K": 0.933}}, "dielectric_response": {"method": "Perturbation theory in r²SCAN+rVV10 by our DFT code, on a shifted 2×2×2 mesh, with the ions' part from the harmonic modes at Γ. One soft mode can dominate that part in a cell.", "known_error": "These weren't themselves checked against measurements. In 356 oxide cells both constants were a median 2% above those of a method in VASP, whose static constant erred by about 25% against measured oxides. That one was 1.6 to 1.8 times too high for five of nine films with much La or Zr, and only 0.4 to 0.6 of the four highest measured constants, those of Nb₂O₅, SrTa₂O₆, LaLuO₃ and a bismuth borate.", "electronic_dielectric_constant": 4.29, "static_dielectric_constant": 15.9, "mean_born_charges_e": {"Hf": 4.92, "O": -2.14, "Sn": 4.12, "Zn": 2.26}}, "notes_on_the_results": {"remarks": ["1 of the 6 melts showed Bragg peaks at first, and ended amorphous only when cooled again, faster."]}, "run_times": ["r²SCAN+rVV10 relaxation, perturbation theory with a field and Allen–Feldman sums in our DFT code (100 atoms): 641 s on 16 vCPUs (AMD EPYC)."]}